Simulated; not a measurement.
{"title": "Na dissolved in hexagonal VN", "series": ["Guests in hexagonal VN, between the sites", "Guests in hexagonal VN, on the V site", "Na in conducting nitrides, between the sites", "Na in conducting nitrides, on a metal's site"], "method": "Plane-wave PAW DFT in our DFT code, in a neutral periodic cell of the ideal crystal, of fixed size, at 0 K, with no zero-point energy or spin–orbit coupling. The learned potential PET-OMat-S 1.0 proposed starting structures, and gives none of the values. r²SCAN relaxed them with quicker settings: a 2×2×2 k-mesh, a smearing of 0.2 eV, coarser grids, larger cores for a host's late metals, and plane waves that fade out around 390 eV. r²SCAN's energies are single points at those structures, on a 6×6×6 mesh (interpolated from a coarser one) with that cutoff at 510 eV and a search for lower electronic and magnetic states, and are extrapolated from a smearing of 0.1 eV to none. PBEsol, RPBE and optB86b-vdW gave single points on the coarse mesh, with spin only where r²SCAN has moments and with those structures stretched to each one's own lattice, and take r²SCAN's correction for the mesh.", "definitions": "A solution energy is that of putting one guest atom in the crystal, and is positive where that costs energy. The guest comes from body-centred cubic Na. A removed host atom goes to a reservoir at either of two limits. Each is where the host meets that pure element (body-centred cubic V; N₂ gas) or, if that comes first, where the other element's vacancies cost nothing. Each method has its own limits, which are named as in r²SCAN. These are outer bounds, which ignore antisites, the host's other compounds and any that the guest would form. A relaxation volume is by how much the defect would swell the crystal at a fixed shape (which the bulk modulus also assumes), from the cell's pressure. The strain energy is roughly what that swelling would take off the solution energy, and hasn't been taken off. A route's highest saddle includes the making of any vacancy, and so is its activation energy in equilibrium, along its easiest direction. Routes and sites that aren't listed aren't compared, and may be lower.", "known_errors": "These solution energies haven't been checked against measurements. Interstitials' barriers in compounds haven't been checked against measurements. In compounds, activation energies were on average 51% off the measured ones, and 9 of 10 were too high. That misses our mark for the values. In tests, a final mesh 1.6 times as dense moved 9 solution energies by 0.03 eV on average (0.9% of their size, and 0.06 eV at most). Cells of twice the size moved 15 solution energies by 0.05 eV on average (1.4% of their size, and 0.19 eV at most). VASP in our DFT code's place moved 9 solution energies by 0.01 eV on average (0.3% of their size, and 0.03 eV at most).", "doubts": ["Some of these results are doubtful; see the notes after them."], "host": {"name": "hexagonal VN", "structure": "WC type", "space_group": "P-6m2 (187)", "r²SCAN lattice constants, Å": [2.728, 2.728, 2.633], "r²SCAN bulk modulus, GPa": 359, "supercell": "128 sites, at least 10.53 Å from their images", "formation energy, eV per atom": {"r²SCAN": -1.35, "PBEsol": -1.38, "RPBE": -0.97, "optB86b-vdW": -1.37}, "r²SCAN mean Bader charges, e": {"V": 1.49, "N": -1.49}, "r²SCAN chemical potentials, in eV from the pure elements'": {"V-rich": {"V": 0.0, "N": -2.71}, "N-rich": {"V": -2.71, "N": 0.0}}}, "sites": {"on the V site": {"solution energy, eV": {"against pure V": {"r²SCAN": 5.21, "PBEsol": 5.66, "RPBE": 5.14, "optB86b-vdW": 5.38}, "V-rich": {"r²SCAN": 5.21, "PBEsol": 5.66, "RPBE": 5.14, "optB86b-vdW": 5.38}, "N-rich": {"r²SCAN": 2.5, "PBEsol": 2.9, "RPBE": 3.19, "optB86b-vdW": 2.64}}, "agreement": "r²SCAN, PBEsol, RPBE and optB86b-vdW put its value against pure V from 5.14 to 5.66 eV, a spread of 10% of r²SCAN's value.", "in r²SCAN": {"guest's nearest atoms' distances, Å": {"N": [2.18, 2.18, 2.18, 2.18, 2.18, 2.18], "V": [2.6, 2.6, 2.75, 2.75, 2.75, 2.75, 2.75, 2.75]}, "guest's Bader charge, e": 0.79, "guest's Bader volume, Å³": 5.5, "guest's moment, μB": 0.02, "relaxation volume, Å³": 4.4, "those distances in the perfect crystal, Å": {"N": [2.05, 2.05, 2.05, 2.05, 2.05, 2.05], "V": [2.63, 2.63]}, "guest's distance from the site, Å": 0.0, "largest move of a host atom, Å": 0.13, "strain energy of the fixed cell, eV": 0.02, "atoms around the guest (x y z from it, Å)": "N -1.45 -0.84 1.39; N -1.45 -0.84 -1.39; N 0.00 1.68 -1.39; N 0.00 1.68 1.39; N 1.45 -0.84 1.39; N 1.45 -0.84 -1.39; V 0.00 0.00 -2.60; V 0.00 0.00 2.60; V -2.75 -0.03 0.00; V -1.35 2.40 0.00; V -1.40 -2.37 0.00; V 1.35 2.40 0.00; V 1.40 -2.37 0.00; V 2.75 -0.03 0.00; N 0.00 -3.14 1.30; N 0.00 -3.14 -1.30; N -2.72 1.57 1.30; N -2.72 1.57 -1.30; N 2.72 1.57 -1.30; N 2.72 1.57 1.30"}}, "added, as an interstitial": {"solution energy, eV": {"r²SCAN": 11.39, "PBEsol": 11.93, "RPBE": 11.55, "optB86b-vdW": 11.5}, "agreement": "r²SCAN, PBEsol, RPBE and optB86b-vdW put it from 11.39 to 11.93 eV, a spread of 5% of r²SCAN's value.", "in r²SCAN": {"form": "The guest lies off the sites, 1.57 Å from the nearest.", "guest's nearest atoms' distances, Å": {"V": [1.95, 1.95, 1.95], "N": [2.11, 2.11, 2.11, 2.12, 2.12, 2.12]}, "guest's Bader charge, e": 0.77, "guest's Bader volume, Å³": 4.4, "guest's moment, μB": 0.04, "relaxation volume, Å³": 14.5, "atoms around the guest (x y z from it, Å)": "V 0.00 1.95 0.01; V -1.69 -0.98 0.01; V 1.69 -0.98 0.01; N -1.42 0.82 -1.34; N 1.42 0.82 -1.34; N 0.00 -1.64 -1.34; N -1.42 0.82 1.35; N 1.42 0.82 1.35; N 0.00 -1.64 1.35; V 0.00 1.59 -2.63; V -1.37 -0.79 -2.63; V 1.37 -0.79 -2.63; V 0.00 1.59 2.64; V -1.37 -0.79 2.64; V 1.37 -0.79 2.64; V -2.75 1.59 0.01; V 2.75 1.59 0.01; V 0.00 -3.18 0.01", "strain energy of the fixed cell, eV": 0.22}}}, "compared": {"V-rich": {"lowest of these sites": {"r²SCAN": "V site", "PBEsol": "V site", "RPBE": "V site", "optB86b-vdW": "V site"}, "each route's highest saddle over the guest on its lowest site, eV": {"as an interstitial": {"r²SCAN": 6.93, "PBEsol": 6.66, "RPBE": 6.87, "optB86b-vdW": 6.57}, "by V vacancies": {"r²SCAN": 6.66, "PBEsol": 6.96, "RPBE": 5.97, "optB86b-vdW": 6.75}}, "lowest of these routes": {"r²SCAN": "by V vacancies", "PBEsol": "as an interstitial", "RPBE": "by V vacancies", "optB86b-vdW": "as an interstitial"}}, "N-rich": {"lowest of these sites": {"r²SCAN": "V site", "PBEsol": "V site", "RPBE": "V site", "optB86b-vdW": "V site"}, "each route's highest saddle over the guest on its lowest site, eV": {"as an interstitial": {"r²SCAN": 9.64, "PBEsol": 9.42, "RPBE": 8.82, "optB86b-vdW": 9.3}, "by V vacancies": {"r²SCAN": 3.95, "PBEsol": 4.2, "RPBE": 4.03, "optB86b-vdW": 4.01}}, "lowest of these routes": {"r²SCAN": "by V vacancies", "PBEsol": "by V vacancies", "RPBE": "by V vacancies", "optB86b-vdW": "by V vacancies"}}}, "notes_on_the_results": {"doubts": ["The final run for the guest on the V site fell 0.17 eV into another electronic or magnetic state, and the atoms weren't relaxed again.", "The route as an interstitial has doubts, which its own record lists.", "The route by V vacancies has doubts, which its own record lists."]}, "run_times": ["r²SCAN relaxation of the perfect supercell, in our DFT code (128 atoms): 50 s on 16 vCPUs (AMD EPYC).", "r²SCAN single points at the full cutoff, on the fine mesh with a search for lower electronic states, and on the coarse mesh, in our DFT code (128 atoms): 379 s on 32 vCPUs (AMD EPYC).", "single points in PBEsol, RPBE, optB86b-vdW, in our DFT code (128 atoms): 97 s on 8 vCPUs (AMD EPYC).", "relaxations of a reference crystal or molecule in each functional, in our DFT code, 8 runs (1 to 2 atoms): 7 to 26 s each on 8 vCPUs (AMD EPYC).", "a search for single sites' forms with the learned potential PET-OMat-S 1.0, which only proposes structures (128 atoms): 71 s on 4 vCPUs (AMD EPYC).", "r²SCAN relaxations of one site, in our DFT code (128 atoms): 135 s on 8 vCPUs (Intel Xeon Platinum 8488C).", "r²SCAN single points at the full cutoff, on the fine mesh with a search for lower electronic states, and on the coarse mesh, in our DFT code, 4 runs (128 to 129 atoms): 51 to 75 s each on one H100.", "single points in PBEsol, RPBE, optB86b-vdW, in our DFT code, 2 runs (128 to 129 atoms): 49 to 60 s each on one H100.", "a search for forms and paths with the learned potential PET-OMat-S 1.0, which only proposes structures (129 atoms): 498 s on 8 vCPUs (Intel Xeon).", "a stretch of the search for the lowest path, which is many r²SCAN relaxations and elastic bands, in our DFT code (129 atoms): 104 s on one H100."]}